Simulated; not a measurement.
{"material": "amorphous C₅₁H₂₀Si₁₆N₁₃ at 2.572 g/cm³", "family": "covalent amorphous films", "design": {"base": "C", "second": "H", "second_percent": 20, "third": "Si", "third_percent": 16, "fourth": "N", "fourth_percent": 13, "packing": 91}, "nominal_atomic_percent": {"C": 51.0, "H": 20.0, "N": 13.0, "Si": 16.0}, "method": "One cell of this glass, which learned potentials quenched from the melt and DFT then relaxed. One cell's values scatter about the glass's. Springs hindered gas molecules from forming while it was hot, and where there is Si they also hinder any O from bonding to C or H. The density is an input. So fast a quench leaves far more dangling bonds than a real film has, and the composition may really crystallise or unmix. VASP then calculated the cells in r²SCAN+rVV10 at one k-point, without spin. A cell counts as relaxed if no force is over 0.15 eV/Å. A learned potential proposes how the ions follow a strain or a field, and directions in which it slides are pinned. That can leave one cell's modulus a fifth too high. The moduli are Voigt's averages, an upper bound. Neighbours are counted within 0.4 Å of the sum of their covalent radii but not across four-membered rings, and their means are over the atoms other than hydrogen. The mean bond length averages each kind of bond's median, and leaves out bonds to hydrogen. The formation energy is from the elements' crystals and molecules, whose runs had their own cutoff and k-meshes, with no correction. The electrons' responses are plain r²SCAN's. The spectrum is of independent electrons on a finer mesh, with the empty bands raised by HSE06's shift. The index is at 633 nm, from ε∞ in a finite field, with that spectrum's dispersion. A defect's absorption can pull a cell's index below √ε∞.", "check_against_measurements": {"summary": "Against measurements on deposited films, at their measured densities, this method's mean error, and its root-mean-square error in a change, were: Young's modulus 15% high and 31% (9 cases, and 4 with no value); index 31% high and 76% (10 cases, and 7 with no value); dielectric constant κ 4% low and 23% (13 cases, and 1 with no value). Over amorphous materials of all sorts, they were 1% high and 2% for 50 bond lengths, and 1% high and 13% for 53 coordination numbers. The index did no better than predicting no change. No formation energy or thermal conductivity was compared.", "properties": {"Young's modulus": {"bar": "missed, with an error in a change of 31%, against a bar of 22% and 143% for predicting no change", "least_change_taken_as_resolved": "37%"}, "dielectric constant κ": {"bar": "missed, with an error in a change of 23%, against a bar of 15% and 40% for predicting no change", "least_change_taken_as_resolved": "27%"}, "mean bond length": {"bar": "missed, with an error in a change of 2.7% among films, against a bar of 2% and 22% for predicting no change", "least_change_taken_as_resolved": "4%"}, "mean coordination number": {"bar": "missed, with an error in a change of 13% (15% among films), against a bar of 10% and 69% for predicting no change", "least_change_taken_as_resolved": "17%"}}, "failed": {"refractive index": "an error in a change of 76%, against a bar of 3.5% and 18% for predicting no change"}}, "caution": "Some of these results are doubtful; see the notes after them.", "atoms_in_the_cell": {"C": 59, "H": 23, "N": 15, "Si": 18}, "density_g_per_cm3": 2.572, "youngs_modulus_gpa": 230.133, "mean_coordination": 3.446, "mean_bond_length_angstrom": 1.607, "formation_energy_ev_per_atom": -0.074, "pressure_gpa": 8.578, "bulk_modulus_gpa": 170.072, "shear_modulus_gpa": 90.285, "hse06_gap_between_levels_at_gamma_ev": 0.665, "failures": ["It gave no response to a field. The electrons didn't reach self-consistency."], "structure_from_the_learned_potential": {"cubic_cell_side_angstrom": 9.777, "positions_angstrom": {"C": [[6.531, 7.678, 7.895], [2.404, 6.09, 1.821], [1.896, 3.976, 8.406], [2.616, 8.528, 1.741], [6.962, 6.119, 1.863], [8.841, 2.39, 1.826], [4.495, 0.671, 8.828], [0.632, 3.992, 9.289], [6.695, 8.512, 1.538], [2.631, 0.847, 0.527], [7.279, 1.3, 8.619], [3.468, 3.715, 2.844], [8.399, 0.947, 1.911], [4.821, 9.528, 2.617], [1.713, 9.668, 1.242], [0.834, 7.529, 0.672], [1.554, 4.985, 1.455], [8.041, 6.355, 2.847], [6.574, 3.662, 8.87], [6.95, 1.077, 2.155], [1.917, 7.34, 1.525], [7.854, 5.251, 5.296], [8.919, 8.217, 8.367], [6.738, 2.342, 2.946], [6.83, 0.029, 8.369], [4.559, 7.156, 1.984], [5.414, 9.548, 8.289], [5.814, 4.156, 7.627], [7.047, 5.046, 1.044], [5.699, 5.581, 7.646], [0.252, 6.463, 9.746], [6.07, 4.358, 0.303], [4.466, 6.15, 7.132], [5.223, 8.242, 7.914], [6.164, 9.692, 1.995], [5.024, 1.874, 9.309], [3.816, 5.98, 2.009], [6.841, 6.331, 7.853], [8.196, 3.001, 3.061], [2.984, 2.399, 2.409], [7.517, 8.628, 8.145], [4.853, 3.938, 0.867], [8.205, 5.884, 8.052], [3.839, 9.444, 5.41], [2.01, 1.868, 3.415], [8.621, 1.726, 8.273], [0.73, 8.896, 0.35], [3.206, 0.296, 9.191], [5.99, 7.207, 1.505], [3.223, 2.005, 1.102], [4.315, 2.656, 0.439], [3.977, 7.493, 7.634], [9.747, 9.254, 9.056], [6.341, 2.231, 8.975], [9.047, 6.791, 8.783], [4.196, 4.569, 1.937], [0.089, 0.818, 8.443], [3.947, 8.439, 2.092], [0.692, 5.161, 0.398]], "H": [[2.19, 5.014, 8.241], [1.42, 9.085, 3.918], [8.618, 0.401, 0.999], [8.695, 2.463, 3.88], [7.705, 8.466, 1.164], [4.852, 3.65, 7.543], [0.627, 3.082, 0.096], [8.041, 4.619, 0.953], [0.152, 2.486, 1.778], [7.617, 3.932, 8.777], [5.826, 7.025, 0.422], [9.522, 4.046, 8.683], [4.335, 0.097, 6.302], [8.841, 6.998, 2.458], [2.78, 9.161, 8.806], [3.377, 7.346, 8.545], [0.806, 1.371, 9.045], [2.721, 3.535, 8.962], [8.831, 2.615, 8.831], [8.443, 2.811, 0.911], [4.294, 0.696, 2.681], [6.037, 3.046, 2.495], [3.689, 5.398, 7.211]], "N": [[4.501, 2.16, 4.967], [2.077, 1.628, 6.414], [6.664, 0.168, 4.789], [8.61, 8.037, 5.21], [9.067, 0.234, 3.054], [0.641, 4.849, 3.92], [7.1, 2.621, 5.765], [9.707, 3.499, 6.459], [1.317, 8.692, 6.501], [2.575, 4.16, 5.611], [5.206, 4.731, 4.865], [5.794, 7.373, 4.647], [0.612, 6.137, 6.375], [9.247, 0.83, 5.743], [2.931, 6.767, 4.985]], "Si": [[1.604, 3.817, 2.924], [6.167, 1.788, 4.643], [3.916, 3.704, 4.623], [8.374, 9.648, 4.63], [5.3, 8.991, 4.383], [9.701, 7.711, 6.524], [8.576, 2.209, 6.477], [6.509, 4.213, 5.884], [1.637, 3.256, 6.727], [9.053, 5.083, 6.634], [1.016, 0.346, 2.955], [8.673, 4.774, 3.669], [4.617, 6.282, 5.251], [0.838, 0.52, 6.745], [2.885, 8.105, 6.143], [1.671, 5.574, 5.141], [7.482, 6.888, 4.566], [3.03, 1.271, 5.007]]}}, "structure_relaxed_by_dft": {"cubic_cell_side_angstrom": 9.777, "positions_angstrom": {"C": [[6.516, 7.69, 7.845], [2.418, 6.078, 1.814], [1.903, 3.974, 8.409], [2.622, 8.52, 1.723], [7.006, 6.156, 1.809], [8.872, 2.399, 1.838], [4.48, 0.682, 8.841], [0.647, 3.972, 9.295], [6.702, 8.542, 1.475], [2.617, 0.853, 0.535], [7.268, 1.29, 8.668], [3.464, 3.724, 2.829], [8.419, 0.949, 1.916], [4.826, 9.533, 2.601], [1.703, 9.668, 1.257], [0.851, 7.516, 0.632], [1.549, 4.981, 1.472], [8.065, 6.4, 2.835], [6.565, 3.659, 8.857], [6.958, 1.097, 2.122], [1.927, 7.327, 1.492], [7.856, 5.234, 5.285], [8.899, 8.228, 8.391], [6.753, 2.368, 2.93], [6.807, 0.025, 8.417], [4.579, 7.159, 1.952], [5.394, 9.551, 8.308], [5.809, 4.141, 7.61], [7.069, 5.053, 1.04], [5.687, 5.577, 7.645], [0.292, 6.449, 9.699], [6.071, 4.369, 0.3], [4.438, 6.147, 7.129], [5.207, 8.243, 7.907], [6.164, 9.719, 1.955], [5.001, 1.891, 9.316], [3.836, 5.976, 2.012], [6.813, 6.33, 7.809], [8.212, 3.013, 3.059], [2.976, 2.416, 2.414], [7.498, 8.625, 8.139], [4.882, 3.933, 0.884], [8.197, 5.878, 8.046], [3.85, 9.425, 5.416], [2.013, 1.866, 3.444], [8.606, 1.723, 8.303], [0.72, 8.9, 0.359], [3.183, 0.305, 9.194], [6.006, 7.226, 1.454], [3.214, 2.007, 1.112], [4.307, 2.665, 0.457], [3.954, 7.478, 7.66], [9.718, 9.267, 9.085], [6.339, 2.24, 9.013], [9.034, 6.781, 8.765], [4.22, 4.572, 1.96], [0.07, 0.832, 8.48], [3.955, 8.442, 2.066], [0.708, 5.155, 0.394]], "H": [[2.162, 5.021, 8.21], [1.415, 9.055, 3.927], [8.653, 0.407, 1.004], [8.708, 2.5, 3.9], [7.721, 8.502, 1.115], [4.84, 3.632, 7.542], [0.652, 3.058, 0.1], [8.05, 4.573, 1.004], [0.191, 2.484, 1.796], [7.611, 3.927, 8.757], [5.817, 7.053, 0.363], [9.532, 4.032, 8.69], [4.359, 0.069, 6.305], [8.874, 7.074, 2.512], [2.753, 9.174, 8.796], [3.36, 7.356, 8.586], [0.798, 1.382, 9.077], [2.751, 3.564, 8.958], [8.806, 2.619, 8.858], [8.482, 2.821, 0.916], [4.287, 0.697, 2.678], [6.06, 3.062, 2.451], [3.658, 5.394, 7.204]], "N": [[4.499, 2.157, 4.958], [2.085, 1.611, 6.425], [6.671, 0.178, 4.758], [8.606, 8.026, 5.236], [9.061, 0.248, 3.077], [0.647, 4.838, 3.917], [7.106, 2.619, 5.758], [9.714, 3.478, 6.459], [1.32, 8.686, 6.518], [2.564, 4.149, 5.606], [5.199, 4.735, 4.855], [5.799, 7.372, 4.647], [0.611, 6.125, 6.371], [9.241, 0.813, 5.78], [2.923, 6.765, 4.979]], "Si": [[1.59, 3.788, 2.926], [6.169, 1.805, 4.628], [3.908, 3.708, 4.628], [8.376, 9.642, 4.656], [5.302, 8.988, 4.382], [9.707, 7.697, 6.548], [8.566, 2.203, 6.494], [6.499, 4.213, 5.888], [1.643, 3.243, 6.73], [9.047, 5.066, 6.644], [1.013, 0.343, 2.982], [8.666, 4.795, 3.65], [4.618, 6.286, 5.266], [0.843, 0.509, 6.776], [2.884, 8.095, 6.162], [1.671, 5.572, 5.139], [7.482, 6.874, 4.569], [3.038, 1.244, 5.019]]}}, "notes_on_the_results": {"known_limit": "A later test found that the cells of amorphous C₅₁H₂₀Si₁₆N₁₃ at 2.572 g/cm³ (a packing of 91) have partly unmixed. On average, C is 69% of the atoms in a cell's richer half and 27% in the other, where a random mix would give about 59% and 43%. The means over the cells may therefore depend on their size, and needn't be a uniform film's. "}, "run_times": ["melt and quenches on learned NEPs in LAMMPS, and an anneal on PET-MAD-S 1.6, 6 runs (114 to 116 atoms): 7,680 to 7,791 s each on 4 vCPUs (AMD EPYC).", "r²SCAN+rVV10 relaxation in VASP, 6 runs (114 to 116 atoms): 301 to 735 s each on 16 vCPUs (AMD EPYC, Intel Xeon).", "r²SCAN response to a field in VASP, with no result, 3 runs: 59 to 3,439 s each on 16 vCPUs (AMD EPYC).", "r²SCAN+rVV10 elastic constants in VASP, 6 runs (114 to 116 atoms): 540 to 908 s each on 16 vCPUs (AMD EPYC, Intel Xeon).", "HSE06 levels in VASP, 4 runs (114 to 116 atoms): 82 to 105 s each on 16 vCPUs (AMD EPYC, Intel Xeon).", "r²SCAN optical spectrum in VASP, 4 runs (114 to 116 atoms): 194 to 467 s each on 16 vCPUs (AMD EPYC, Intel Xeon).", "r²SCAN response to a field in VASP (114 atoms): 1,104 s on 16 vCPUs (AMD EPYC).", "r²SCAN+rVV10 force constants in VASP (114 atoms): 446 s on 16 vCPUs (AMD EPYC)."]}